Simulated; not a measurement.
{"formula": "Mg3In3Ga2", "space_group": "C2/m", "property": "electric field gradients and quadrupole couplings", "method": {"name": "r²SCAN", "program": "dft", "known_error": "In our tests on 74 crystals, 83 quadrupole couplings of various elements lay typically 10% from the measured ones, and within 25% four times in five, though small ones can be far off."}, "notes": ["The gradients are for atoms at rest. Vzz is the tensor's principal value of largest size. A coupling is the size of eQVzz/h, for the isotope's tabulated quadrupole moment Q (Stone, IAEA, INDC(NDS)-0833, 2021). A site's number counts its element's sites in the structure's order.", "Spin–orbit coupling is left out, which can move the gradients at and beside In. In our tests it moved some heavy elements' by next to nothing, and Bi's in Bi₂Se₃ by over half.", "The remaining notes are on the crystal's structure and ground state.", "The crystal's structure is within 0.1 Å of space group Immm."], "caution": "Some of these results are doubtful; see the notes after them.", "structure": {"cell": {"a": 17.858, "b": 4.41, "c": 4.526, "beta": 104.32}, "sites": [["Mg", "2a", 0, 0, 0], ["Mg", "4i", 0.1344, 0, 0.634], ["In", "2d", 0, 0.5, 0.5], ["In", "4i", 0.3692, 0, 0.8705], ["Ga", "4i", 0.2487, 0, 0.2497]], "relaxed_in": "r²SCAN", "starting_structure": "a calculated one from the Alexandria database"}, "values": {"sites": {"Mg1": {"Vzz_1e21_V_per_m2": 0.1, "asymmetry": 0.61, "isotope": "25Mg", "quadrupole_coupling_size_MHz": 0.483, "highest_NQR_line_MHz": 0.136}, "Mg2": {"Vzz_1e21_V_per_m2": -0.09, "asymmetry": 0.87, "isotope": "25Mg", "quadrupole_coupling_size_MHz": 0.43, "highest_NQR_line_MHz": 0.116}, "In1": {"Vzz_1e21_V_per_m2": -4.2, "asymmetry": 0.49, "isotope": "115In", "quadrupole_coupling_size_MHz": 78.4, "highest_NQR_line_MHz": 12.8}, "In2": {"Vzz_1e21_V_per_m2": -3.78, "asymmetry": 0.96, "isotope": "115In", "quadrupole_coupling_size_MHz": 70.6, "highest_NQR_line_MHz": 10.8}, "Ga": {"Vzz_1e21_V_per_m2": -1.62, "asymmetry": 0.55, "Vzz_axis": "at 45° to its shortest bond (to Mg)", "isotope": "69Ga", "quadrupole_coupling_size_MHz": 6.69, "highest_NQR_line_MHz": 3.51}}}, "ground_state": {"method": "r²SCAN", "program": "dft", "energy_above_hull_meV_per_atom": 81, "magnetic_order": "none"}, "notes_on_the_results": {"notes": ["At Ga, a coarser mesh of k-points changes the gradient by 8%.", "By Löwdin's projections, Ga's p orbital along the axis of Vzz holds 0.80 electrons, and the two across it 0.70 each on average. These counts move charge from anions to cations, so they compare only between sites with like neighbours, and to about 0.03 electron. In our tests an imbalance of under 0.2 electron followed the gradient poorly.", "At Mg1, Mg2, In1 and In2, a coarser mesh of k-points may change the gradient by up to a quarter, or by 0.04 × 10²¹ V/m² where it is small.", "Where the asymmetry is near 1, Vzz's sign and axis say little."]}, "run_times": {"this_property": ["r²SCAN single point with electric field gradients, 2 runs (8 atoms): 14 s (1,125 k-points) and 25 s (2,400 k-points) on 16 vCPUs (AMD EPYC).", "r²SCAN single point (8 atoms, 512 k-points): 12 s on 16 vCPUs (AMD EPYC).", "Together these used 14 vCPU-minutes."]}}